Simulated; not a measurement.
{"formula": "Ba3TiS5", "space_group": "I4/mcm", "property": "point defect", "of": {"defect": "La on Ba's site", "site": ["Ba", "8h", 0.1612, 0.6612, 0]}, "method": {"name": "r²SCAN+rVV10 supercell at one k-point, searched from several starting structures in PBEsol, corrected for its size, and set against HSE06's band edges", "program": "VASP 6.6.1, with our DFT code for the band edges and the permittivity, and pydefect 0.10.1 for the correction", "known_error": "Twenty donors' levels were 0.15 eV from measured ones on average, but the seven deeper than 0.1 eV were 0.4 off and the worst 1.4; formation energies were 0.5 eV off for Schottky and Frenkel pairs, nearly all in halides, and a like calculation of neutral oxygen vacancies was 0.8 eV off."}, "notes": ["Charges from +1 to −1 were calculated, in a supercell of 72 atoms whose images lie 11.9 Å apart. There, at one mean-value k-point, away from Γ, VASP relaxed eleven defect structures with PBEsol, and then, with r²SCAN+rVV10, the best at each charge that the defect held. A relaxation stops, often at its first step in the second functional, once it is predicted to gain under 4 meV more in the first or 8 meV in the second, and that gain is counted. One that runs out of steps may have up to 50 meV left. The size correction (after Kumagai and Oba) uses a static permittivity of 14 to 24 by axis. Of two sites it is on the one that is lowest at a charge of +1, by 0.88 eV in PBEsol. Its other charges were started only there, and on another site its levels may differ.", "Only the nearest neighbours are listed, so longer bonds may be left out.", "The remaining notes are on the crystal's structure and ground state.", "The gap in r²SCAN+rVV10 is typically 20 to 30% too narrow, by our tests."], "caution": "Some of these results are doubtful; see the notes after them.", "values": {"host_band_gap_eV": 2.21, "stable_charges": [1, 0], "further_charges_may_be_stable": true, "transition_levels": [{"charges": "+1/0", "above_valence_band_eV": null, "below_conduction_band_eV": null}], "formation_energy_with_fermi_level_at_valence_band_top_eV": {"+1": -1.4, "0": null}, "formation_energy_with_fermi_level_in_mid_gap_eV": -0.3, "growth_for_these_energies": {"favours_the_defect": "most", "chemical_potentials_from_elements_at_0_K_eV": {"La": -3.54, "Ba": -3.0}, "in_equilibrium_with": ["solid TiS from the Materials Project", "solid BaLa₂S₄ from the Materials Project"]}}, "structure": {"cell": {"a": 8.421, "c": 13.869}, "sites": [["Ba", "4a", 0, 0, 0.25], ["Ba", "8h", 0.1612, 0.6612, 0], ["Ti", "4b", 0, 0.5, 0.25], ["S", "4c", 0, 0, 0], ["S", "16l", 0.1492, 0.6492, 0.3478]], "relaxed_in": "r²SCAN+rVV10", "starting_structure": "a measured one from the Crystallography Open Database"}, "ground_state": {"method": "r²SCAN+rVV10", "program": "our DFT code", "energy_above_hull_meV_per_atom": 0, "magnetic_order": "none"}, "notes_on_the_results": {"notes": ["Aligned by the mean electrostatic potential, HSE06's valence-band top lies 0.33 eV below r²SCAN+rVV10's, and its conduction-band bottom 0.26 eV above r²SCAN+rVV10's, whose gap is 1.61 eV with the supercell's settings. Unless it is said below, a deep level stays put while those edges move, so its depth changes by that edge's shift.", "The level (+1/0) isn't settled: at a charge of 0, the search for a trapped electron found only one that has at most a quarter of its orbital on any one atom, and whose depth this method can't give. Such a carrier can still be a small polaron that one atom shares with its neighbours. By r²SCAN or r²SCAN+rVV10, with the self-interaction taken out, most that we examined had over two thirds of their orbital on seven atoms. It isn't known whether the defect can turn negative.", "At a charge of +1, it has 8 S at 2.95 to 3.22 Å, where Ba had 8 S at 3.09 to 3.36 Å.", "Where La has a partly filled d or f shell, its levels are less sure, since r²SCAN misplaces such a shell. At a charge of −1 the extra electrons spread widely from each of the search's usual starting structures that settled in PBEsol, whose conduction band lies too low. So four distorted starting structures were relaxed again at a k-point where that band lies 0.29 eV higher. None gave a settled structure with those electrons localised in the gap. A DX centre isn't ruled out.", "These further numbers aren't settled. A state at a charge of 0 isn't counted, since a carrier might trap itself more deeply. If it is counted, then by r²SCAN+rVV10's own states, at +1, 0 and −1, (+1/0) lies 0.40 eV below the conduction-band bottom. At a charge of 0 the search for a trapped electron found one that is bound by 0.40 eV, but only 24% of it lies on its leading atom. The distortion that traps the electron costs 0.21 eV, so that its light would peak at 1.59 eV.", "These numbers aren't settled, and are only for information. With the Fermi level at the valence-band top, the formation energy came out at 0.70 eV or less at a charge of 0. A bound isn't a run's energy, but that of the next charge with a weakly bound carrier added.", "With the Fermi level at the valence-band top, the formation energy is 3.02 eV at a charge of −1. By these runs that charge is never stable, and in a larger cell the defect may not keep it.", "With the Fermi level less than 1.40 eV above the valence-band top its energy is below zero, so it would form until it had pushed the Fermi level back."]}, "run_times": {"this_property": ["Our DFT code, r²SCAN single point, 2 runs (18 atoms): 11 s (3×3×3 k-mesh) and 15 s (75 k-points) on 4 vCPUs (AMD EPYC).", "Our DFT code, r²SCAN single point with band energies (18 atoms, 3×3×3 k-mesh, bands at 38 k-points): 11 s on 16 vCPUs (AMD EPYC).", "Our DFT code, r²SCAN single point with band energies, 2 runs (18 atoms): 17 s (75 k-points, bands at 4 k-points) and 19 s (3×3×3 k-mesh, bands at 17 k-points) on 4 vCPUs (AMD EPYC).", "Our DFT code, HSE06 single point with band energies (18 atoms, 3×3×3 k-mesh, bands at 3 k-points): 1.9 min on 16 vCPUs (AMD EPYC).", "Our DFT code, r²SCAN DFPT Γ-point phonons, permittivity and Born charges with their ground state (18 atoms, 32 k-points, further k-points of its own for the field's response): 56 s on 16 vCPUs (AMD EPYC).", "pydefect, finite-size charge corrections, 19 runs: 3 to 6 s each on 4 vCPUs (AMD EPYC), summing to 72 s.", "Its runs, timed or not, include those on the perfect crystal, and any on an element, but not those behind its hull of competing phases."]}}